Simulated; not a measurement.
{"formula": "BaBiS2F", "space_group": "P4/nmm", "property": "band gap under pressure", "method": {"name": "r²SCAN+rVV10, from cells of slightly less and more volume with the shape and atoms relaxed, at 0 K", "program": "dft", "known_error": "In our tests of r²SCAN on nine mostly stiff crystals without moments, the gap's dE/d ln V was on average 1.0 eV from the measured one and its dE/dP 7 meV per GPa, though a soft crystal's error per GPa can be many times that."}, "notes": ["The remaining notes are on the crystal's structure and ground state.", "The ground state's two gaps alone don't show whether spin–orbit coupling has inverted the bands.", "Without spin–orbit coupling, the gap in r²SCAN+rVV10 of a compound of Pb, Bi or Po can be far wider than the real one, as it is in PbTe and Bi₂Te₃.", "With spin–orbit coupling a gap in r²SCAN+rVV10 is usually too narrow, unless the bands are inverted, so it needn't be nearer the real one than the gap without."], "caution": "Some of these results are doubtful; see the notes after them.", "structure": {"origin_choice": 2, "cell": {"a": 4.143, "c": 14.242}, "sites": [["Ba", "2c", 0.25, 0.25, 0.112], ["Bi", "2c", 0.25, 0.25, 0.6244], ["S", "2c", 0.25, 0.25, 0.3909], ["S", "2c", 0.25, 0.25, 0.7979], ["F", "2a", 0.75, 0.25, 0]], "relaxed_in": "r²SCAN+rVV10", "starting_structure": "a calculated one from the Alexandria database"}, "values": {"gap_slope_with_pressure_meV_per_GPa": -20.5, "gap_slope_with_log_volume_eV": 1.13, "least_direct_gap_slope_with_log_volume_eV": 0.95, "hydrostatic_bulk_modulus_GPa": 55.2}, "ground_state": {"method": "r²SCAN+rVV10", "program": "dft", "energy_above_hull_meV_per_atom": 26, "band_gap_eV": 1.07, "band_gap_with_spin_orbit_eV": 0.58, "magnetic_order": "none"}, "notes_on_the_results": {"notes": ["With 2% less and more volume (steps of 0.02 in ln V), and the shape and atoms relaxed, the pressure changes by +1.16 and −1.05 GPa, which is a bulk modulus of 55.2 GPa. Each 1% of volume changes a by 0.25% and c by 0.51%.", "The r²SCAN+rVV10 gap changes by −24 meV when squeezed and by +21 meV when stretched, so dE/d ln V is 1.13 eV and dE/dP is −20.5 meV per GPa.", "The least direct gap changes by −19 meV when squeezed and by +19 meV when stretched, so its dE/d ln V is 0.95 eV and its dE/dP is −17.2 meV per GPa.", "A small strain leads to a lower energy, so the structure may be unstable, and these results are for it with its symmetry kept.", "A slope of under 1 eV in the volume is within the method's error, so even its sign is unsure.", "Spin–orbit coupling may invert the bands, and these values, which leave it out, could then be far off."]}, "run_times": {"this_property": ["r²SCAN+rVV10 relaxation in a fixed cell, 5 runs (10 atoms, 243 k-points): from 8 s (1 step) to 16 s (5 steps) on 16 vCPUs (AMD EPYC), summing to 59 s.", "r²SCAN+rVV10 single point with band energies, 3 runs (10 atoms, bands at 33 k-points): from 11 s (36 k-points) to 12 s (32 k-points) on 4 vCPUs (AMD EPYC), summing to 35 s.", "Together these used 18 vCPU-minutes."]}}